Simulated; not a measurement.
{"formula": "Sr7Ge6", "space_group": "Pnma", "property": "Bader charges", "method": {"name": "r²SCAN, with Bader's analysis of the density", "program": "our DFT code", "known_error": "In our tests on over 100 crystals, our DFT code's and VASP's mean charges of an element differed by 0.01 e in the median, and by about 0.3 e at most, in perchlorates, where our DFT code's match a calculation with all the electrons."}, "notes": ["Sites are numbered by element in the order of the structure's list, and are given only where an element's atoms differ by 0.05 e or more.", "A Bader charge is not an oxidation state: in a salt it's usually smaller, and in an alloy it also counts how the atoms share the space.", "Our own script averages the atoms' charges, and gives any maximum of the density on a bond between two like atoms of a non-metal or metalloid to those atoms.", "Electrons between the atoms, as in an electride, count as an atom's unless the density has a maximum there."], "caution": "The crystal's structure or ground state is in some doubt; see the notes after the results.", "values": {"mean_charges_e": {"Sr": 1.32, "Ge": -1.53}, "charges_of_unlike_sites_e": {"Sr1": 1.26, "Sr2": 1.3, "Sr3": 1.35, "Sr4": 1.33, "Ge1": -1.65, "Ge2": -1.71, "Ge3": -1.16, "Ge4": -1.76}, "mean_basin_volumes_Å3": {"Sr": 22.0, "Ge": 40.1}}, "structure": {"cell": {"a": 7.814, "b": 23.645, "c": 8.552}, "sites": [["Sr", "4c", 0.1999, 0.25, 0.0238], ["Sr", "8d", 0.0312, 0.1618, 0.6791], ["Sr", "8d", 0.1293, 0.6421, 0.8159], ["Sr", "8d", 0.1636, 0.5174, 0.1797], ["Ge", "4c", 0.0989, 0.25, 0.3828], ["Ge", "4c", 0.3226, 0.25, 0.5961], ["Ge", "8d", 0.0054, 0.5519, 0.5365], ["Ge", "8d", 0.2011, 0.0964, 0.9722]], "relaxed_in": "r²SCAN", "starting_structure": "a calculated one from the Materials Project"}, "ground_state": {"method": "r²SCAN", "program": "our DFT code", "energy_above_hull_meV_per_atom": 9, "magnetic_order": "ferromagnetic", "kind_of_order_is_decided_in_this_method": false}, "notes_on_the_results": {"notes": ["The remaining notes are on the crystal's structure and ground state.", "The magnetic order is undecided, since a rougher run with opposed spins, which are slight within the atomic spheres, ended near or below parallel spins and wasn't followed up. DFT often gives a metal weak moments that the real one lacks, so this one's may not be real."]}, "run_times": {"this_property": ["Our DFT code, r²SCAN single point with Bader charges (52 atoms, 72 k-points, spin-polarised): 11 min on 16 vCPUs (AMD EPYC)."]}}